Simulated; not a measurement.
{"formula": "BaBr2F8", "space_group": "I-4", "property": "Raman spectrum", "method": {"name": "harmonic modes at Γ, from force constants, Born charges and Raman tensors by perturbation theory in r²SCAN, with Placzek's formula for a powder's areas at 532 nm and 300 K, off resonance", "program": "The DFT code, with our own scripts for the modes, their symmetries and their areas", "known_error": "In our tests on 40 insulators, half of 110 measured Raman lines were met within 1.4%, and nine in ten within 7%; the line of largest area was the one that is measured strongest in 8 of 10 crystals (whose spectra we took from memory), and no efficiency was set against a measured one."}, "notes": ["Strongest means of largest area. Widths aren't calculated, and a narrow line may stand taller.", "Only a few kinds of bond are examined in naming a mode's motion, so it may also stretch others.", "Stability away from Γ wasn't calculated.", "The remaining notes are on the crystal's structure and ground state.", "The gap of a halide in r²SCAN is typically 25 to 35% too narrow, by our tests."], "values": {"lines_allowed_by_symmetry": 47, "strongest_line_cm-1": 534, "strongest_line_percent_of_area": 24, "strongest_line_efficiency_1e-9_per_cm_per_sr": 200, "total_efficiency_1e-9_per_cm_per_sr": 840, "lines": [{"frequency_cm-1": 44, "symmetry": "B", "area_percent_of_strongest": null, "kinetic_energy_and_motion": "F 62%, Br 22%, Ba 16%"}, {"frequency_cm-1": 46, "symmetry": "E", "area_percent_of_strongest": null, "kinetic_energy_and_motion": "F 48%, Br 31%, Ba 21%; shifts BrF₄ groups"}, {"frequency_cm-1": 52, "symmetry": "A", "area_percent_of_strongest": 49, "kinetic_energy_and_motion": "F 71%, Br 29%; shifts BrF₄ groups"}, {"frequency_cm-1": 57, "symmetry": "B", "area_percent_of_strongest": 2, "kinetic_energy_and_motion": "F 56%, Br 42%; shifts BrF₄ groups"}, {"frequency_cm-1": 60, "symmetry": "E", "area_percent_of_strongest": 3, "kinetic_energy_and_motion": "Ba 61%, F 25%"}, {"frequency_cm-1": 68, "symmetry": "E", "area_percent_of_strongest": 2, "kinetic_energy_and_motion": "F 64%, Ba 28%"}, {"frequency_cm-1": 71, "symmetry": "A", "area_percent_of_strongest": 2, "kinetic_energy_and_motion": "F 51%, Br 49%; shifts BrF₄ groups"}, {"frequency_cm-1": 80, "symmetry": "A", "area_percent_of_strongest": 3, "kinetic_energy_and_motion": "F 80%, Br 20%; turns BrF₄ groups"}, {"frequency_cm-1": 81, "symmetry": "B", "area_percent_of_strongest": 8, "kinetic_energy_and_motion": "F 46%, Ba 44%"}, {"frequency_cm-1": 89, "symmetry": "B", "area_percent_of_strongest": 13, "kinetic_energy_and_motion": "Ba 56%, F 39%"}, {"frequency_cm-1": 90, "symmetry": "E", "area_percent_of_strongest": 22, "kinetic_energy_and_motion": "F 70%, Br 20%"}, {"frequency_cm-1": 96, "symmetry": "A", "area_percent_of_strongest": "<1", "kinetic_energy_and_motion": "F 84%, Br 16%; turns BrF₄ groups"}, {"frequency_cm-1": 97, "symmetry": "E", "area_percent_of_strongest": 10, "kinetic_energy_and_motion": "F 66%, Br 26%"}, {"frequency_cm-1": 105, "symmetry": "A", "area_percent_of_strongest": 9, "kinetic_energy_and_motion": "F 76%, Br 24%; turns BrF₄ groups"}, {"frequency_cm-1": 109, "symmetry": "B", "area_percent_of_strongest": 8, "kinetic_energy_and_motion": "F 66%, Br 30%"}, {"frequency_cm-1": 110, "symmetry": "E", "area_percent_of_strongest": 15, "kinetic_energy_and_motion": "F 83%; turns BrF₄ groups"}, {"frequency_cm-1": 122, "symmetry": "A", "area_percent_of_strongest": 15, "kinetic_energy_and_motion": "F 72%, Br 28%"}, {"frequency_cm-1": 123, "symmetry": "B", "area_percent_of_strongest": 9, "kinetic_energy_and_motion": "F 80%; turns BrF₄ groups"}, {"frequency_cm-1": 134, "symmetry": "E", "area_percent_of_strongest": 3, "kinetic_energy_and_motion": "F 55%, Ba 27%, Br 18%"}, {"frequency_cm-1": 146, "symmetry": "B", "area_percent_of_strongest": 3, "kinetic_energy_and_motion": "F 64%, Ba 27%"}, {"frequency_cm-1": 177, "symmetry": "E", "area_percent_of_strongest": 3, "kinetic_energy_and_motion": "F 94%; bends BrF₄ groups"}, {"frequency_cm-1": 182, "symmetry": "B", "area_percent_of_strongest": 2, "kinetic_energy_and_motion": "F 95%; bends BrF₄ groups"}, {"frequency_cm-1": 183, "symmetry": "A", "area_percent_of_strongest": 4, "kinetic_energy_and_motion": "F 94%; bends BrF₄ groups"}, {"frequency_cm-1": 188, "symmetry": "B", "area_percent_of_strongest": 3, "kinetic_energy_and_motion": "F 96%; bends BrF₄ groups"}, {"frequency_cm-1": 191, "symmetry": "A", "area_percent_of_strongest": 3, "kinetic_energy_and_motion": "F 92%; bends BrF₄ groups"}, {"frequency_cm-1": 191, "symmetry": "E", "area_percent_of_strongest": "<1", "kinetic_energy_and_motion": "F 90%; bends BrF₄ groups"}, {"frequency_cm-1": 203, "symmetry": "A", "area_percent_of_strongest": "<1", "kinetic_energy_and_motion": "F 99%; bends BrF₄ groups"}, {"frequency_cm-1": 206, "symmetry": "E", "area_percent_of_strongest": "<1", "kinetic_energy_and_motion": "F 98%; bends BrF₄ groups"}, {"frequency_cm-1": 211, "symmetry": "B", "area_percent_of_strongest": 2, "kinetic_energy_and_motion": "F 89%; bends BrF₄ groups"}, {"frequency_cm-1": 263, "symmetry": "E", "area_percent_of_strongest": 9, "kinetic_energy_and_motion": "F 96%; bends BrF₄ groups"}, {"frequency_cm-1": 267, "symmetry": "B", "area_percent_of_strongest": 16, "kinetic_energy_and_motion": "F 97%; bends BrF₄ groups"}, {"frequency_cm-1": 278, "symmetry": "A", "area_percent_of_strongest": 3, "kinetic_energy_and_motion": "F 96%; bends BrF₄ groups"}, {"frequency_cm-1": 298, "symmetry": "B", "area_percent_of_strongest": "<1", "kinetic_energy_and_motion": "F 55%, Br 45%; bends BrF₄ groups"}, {"frequency_cm-1": 307, "symmetry": "E", "area_percent_of_strongest": "<1", "kinetic_energy_and_motion": "F 58%, Br 42%; bends BrF₄ groups"}, {"frequency_cm-1": 313, "symmetry": "A", "area_percent_of_strongest": "<1", "kinetic_energy_and_motion": "F 62%, Br 38%; bends BrF₄ groups"}, {"frequency_cm-1": 403, "symmetry": "A", "area_percent_of_strongest": "<1", "kinetic_energy_and_motion": "F 77%, Br 23%; stretches Br–F antisymmetrically"}, {"frequency_cm-1": 417, "symmetry": "E", "area_percent_of_strongest": 18, "kinetic_energy_and_motion": "F 84%, Br 15%; stretches Br–F antisymmetrically"}, {"frequency_cm-1": 430, "symmetry": "B", "area_percent_of_strongest": 23, "kinetic_energy_and_motion": "F 91%; stretches Br–F antisymmetrically"}, {"frequency_cm-1": 449, "symmetry": "B", "area_percent_of_strongest": 4, "kinetic_energy_and_motion": "F 66%, Br 34%; stretches Br–F antisymmetrically"}, {"frequency_cm-1": 450, "symmetry": "A", "area_percent_of_strongest": "<1", "kinetic_energy_and_motion": "F 66%, Br 34%; stretches Br–F antisymmetrically"}, {"frequency_cm-1": 454, "symmetry": "E", "area_percent_of_strongest": 6, "kinetic_energy_and_motion": "F 74%, Br 26%; stretches Br–F antisymmetrically"}, {"frequency_cm-1": 475, "symmetry": "A", "area_percent_of_strongest": 8, "kinetic_energy_and_motion": "F 81%, Br 19%; stretches Br–F antisymmetrically"}, {"frequency_cm-1": 484, "symmetry": "E", "area_percent_of_strongest": 3, "kinetic_energy_and_motion": "F 63%, Br 36%; stretches Br–F antisymmetrically"}, {"frequency_cm-1": 484, "symmetry": "B", "area_percent_of_strongest": 3, "kinetic_energy_and_motion": "F 69%, Br 31%; stretches Br–F antisymmetrically"}, {"frequency_cm-1": 525, "symmetry": "E", "area_percent_of_strongest": 17, "kinetic_energy_and_motion": "F 97%; stretches Br–F symmetrically"}, {"frequency_cm-1": 532, "symmetry": "B", "area_percent_of_strongest": 3, "kinetic_energy_and_motion": "F 95%; stretches Br–F"}, {"frequency_cm-1": 534, "symmetry": "A", "area_percent_of_strongest": 100, "kinetic_energy_and_motion": "F 98%; stretches Br–F"}], "optical_modes_by_where_symmetry_allows_them": {"Raman": "15A", "Raman and infrared": "16B + 16E"}, "mean_electronic_permittivity": 2.53}, "structure": {"cell": {"a": 9.672, "c": 8.022}, "sites": [["Ba", "2a", 0, 0, 0], ["Ba", "2c", 0, 0.5, 0.25], ["Br", "8g", 0.1576, 0.2233, 0.6348], ["F", "8g", 0.0161, 0.8207, 0.7309], ["F", "8g", 0.0592, 0.775, 0.2519], ["F", "8g", 0.0848, 0.382, 0.5318], ["F", "8g", 0.1601, 0.2456, 0.0435]], "relaxed_in": "r²SCAN", "starting_structure": "a calculated one from the Materials Project"}, "ground_state": {"method": "r²SCAN", "program": "dft", "energy_above_hull_meV_per_atom": 0, "magnetic_order": "none"}, "notes_on_the_results": {"notes": ["Its lines under 50 cm⁻¹ aren't counted among the strongest, in the shares or in the efficiencies. They lie close to the laser's own line, and their areas go nearly as the inverse square of an unsure frequency. As calculated, and in percent of the strongest line above 50 cm⁻¹, those areas are 5 at 44 and 3 at 46 cm⁻¹.", "In the vibration at 534 cm⁻¹, with the largest move of an atom taken as 0.1 Å, the first-order changes of length include +0.05 to +0.11 Å for Br–F (1.88 to 1.94 Å long, and changing most at 1.88) and −0.09 to −0.01 Å for Ba–F (2.66 to 3.02 Å long, and changing most at 2.66).", "For the three strongest lines above 50 cm⁻¹, the sites with at least 15% of the kinetic energy are: F3 (53%) and F2 (18%) in the A line at 534 cm⁻¹; Br (29%), F3 (25%) and F2 (24%) in the A line at 52 cm⁻¹; F2 (47%) and F4 (27%) in the B line at 430 cm⁻¹. An element's sites are numbered in the structure's order.", "Polar modes are given at their transverse frequencies, with only the Raman area that is scattered within about 15 cm⁻¹ of those. Their longitudinal and oblique waves scatter at other frequencies, up to 576 cm⁻¹, and are left out of the lines, the total and the shares."]}, "run_times": {"this_property": ["r²SCAN DFPT Γ-point phonons, permittivity and Born charges with their ground state (22 atoms, 3×3×3 k-mesh, further k-points of its own for the field's response): 46 s on 16 vCPUs (AMD EPYC).", "r²SCAN DFPT Raman tensors and χ⁽²⁾ with their ground state (22 atoms, 2×2×2 k-mesh, 3×3×3 k-mesh for the density and further k-points of its own for the field's response): 48 s on 16 vCPUs (AMD EPYC).", "Together these used 25 vCPU-minutes."]}}